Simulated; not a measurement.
{"formula": "CuTe", "space_group": "Pmmn", "property": "sound speeds, the Debye temperature, and rough estimates of the thermal conductivity", "method": {"name": "Christoffel's equation for sound, starting from the crystal as relaxed in vdW-DF2", "program": "VASP 6.6.1", "run_in": "vdW-DF2", "by_quantity": ["Debye temperature, longitudinal speed of sound, transverse speed of sound: vdW-DF2, from the elastic constants"], "in_general": "The elastic constants, from strained cells in the ground state's own method, give the speeds and the Debye temperature. Cahill's model gives the conductivity of a glass, and Slack's formula a rough one for the crystal, with no scattering calculated and the anharmonicity guessed from Poisson's ratio. In our test on 51 measured crystals, with r²SCAN's elastic constants, Slack's was typically off by a factor of 2.6, either way. The ground state's own program gives the stresses. Our own scripts fit the elastic constants to them, and apply the published formulas."}, "structure": {"origin_choice": 2, "cell": {"a": 3.519, "b": 4.138, "c": 7.45}, "sites": [["Cu", "2a", 0.25, 0.25, 0.0329], ["Te", "2b", 0.25, 0.75, 0.2633]], "relaxed_in": "vdW-DF2", "starting_structure": "a measured one from the Crystallography Open Database"}, "values": {"longitudinal_sound_speed_of_a_polycrystal_in_km/s": 2.15, "shear_sound_speed_of_a_polycrystal_in_km/s": 1.07, "Debye_mean_of_the_sound_speeds_in_km/s": 1.12, "highest_sound_speed_in_any_direction_in_km/s": 3.12, "lowest_sound_speed_in_any_direction_in_km/s": 0.66, "acoustic_impedance_of_a_polycrystal_in_MRayl": 12.6, "Debye_temperature_from_the_elastic_constants_in_K": 111, "least_lattice_thermal_conductivity_at_300_K_by_Cahill's_model_in_W/(m_K)": 0.26, "lattice_thermal_conductivity_at_300_K_by_Slack's_formula_in_W/(m_K)": null}, "notes_on_the_results": {"notes": ["Sound, from the elastic constants by VASP's vdW-DF2: in a polycrystal 2.15 km/s lengthwise and 1.07 in shear, from a bulk modulus of 18.3 GPa, a shear modulus of 6.7 GPa and a density of 5.85 g/cm³. Its acoustic impedance is 12.6 MRayl.", "The three waves' speeds in km/s are 1.74, 1.47 and 0.81 along a; 3.12, 1.47 and 1.17 along b; 1.84, 1.17 and 0.81 along c. Over all directions they range from 0.66 to 3.12.", "Debye temperature: 111 K, from a mean speed of 1.12 km/s, which is over the single crystal's directions and weights the slowest waves most.", "Cahill's model gives 0.26 W/(m K) at 300 K for the conductivity that its lattice would have as a glass, which is roughly the least that it could have.", "In vdW-DF2 it is a metal, whose electrons carry and scatter heat, so Slack's estimate is left out."]}, "run_times": {"this_calculation": ["The learned potential PET-OMat, finite-difference Hessian to precondition DFT's relaxation, 6 runs (4 atoms): 10 to 12 s each on 4 vCPUs (AMD EPYC), summing to 68 s.", "VASP, vdW-DF2 relaxation in a fixed cell for the elastic constants, 6 runs (4 atoms, 3,780 k-points): from 15 min (3 steps) to 39 min (5 steps) on 16 vCPUs, summing to 2.4 h.", "Together these used 39 vCPU-hours."]}}